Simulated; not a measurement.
{"formula": "CoUS3", "space_group": "Pnma", "property": "vacancy", "of": {"defect": "Co vacancy", "charge": 0}, "method": {"name": "r²SCAN supercell, relaxed in a fixed cell", "program": "dft", "known_error": "In 25 pure metals the vacancy's energy was 0.3 eV from the measured one on average and up to 1.1 eV off; no alloy or metallic compound was checked, and of magnetic compounds only two oxides, whose O vacancies were 0.3 and 0.9 eV too high."}, "notes": ["It is in a ferromagnetic supercell of 80 atoms that repeats every 11.9 Å.", "In the compound the chemical potential of Co is at most its element's, and wherever it is lower, the vacancy costs less by as much.", "The values leave out spin–orbit coupling.", "The remaining notes are on the crystal's structure and ground state.", "A partly filled 5f shell has several states in r²SCAN, and a calculation can end in one that is up to 0.1 eV per atom above the lowest, with another gap and another ranking of the magnetic orders.", "The ground state's moments on uranium are the spins alone, without the orbital moments that spin–orbit coupling brings. The real moments on uranium, and their order, may be quite different, or they may vanish.", "r²SCAN puts the filled 5f levels of uranium too high and the empty ones too low, which can close a gap, and then makes its magnetic order unreliable.", "Without a U, r²SCAN can turn an insulating sulfide or selenide with moments into a metal, as r²SCAN did GaV₄S₈ in our tests, though most such metals had no gap in HSE06 either.", "r²SCAN can give a metal moments that are too large, or that the real one lacks, and can choose the wrong order."], "caution": "Some of these results are doubtful; see the notes after them.", "structure": {"cell": {"a": 7.027, "b": 8.642, "c": 5.943}, "sites": [["Co", "4a", 0, 0, 0], ["U", "4c", 0.1232, 0.25, 0.4375], ["S", "4c", 0.4701, 0.25, 0.6307], ["S", "8d", 0.1735, 0.5523, 0.6702]], "relaxed_in": "r²SCAN", "starting_structure": "a calculated one from the Open Quantum Materials Database"}, "values": {"formation_energy_with_its_atom_put_in_its_element_eV": 0.67, "the_same_with_no_atom_moved_eV": 1.29, "element_as": "ferromagnetic fcc Co (space group Fm-3m, lower in r²SCAN than its usual form)", "change_of_net_moment_muB": -3.0}, "ground_state": {"method": "r²SCAN", "program": "dft", "energy_above_hull_meV_per_atom": 20, "magnetic_order": "ferromagnetic"}, "notes_on_the_results": {"notes": ["Relaxing moves the nearest atoms: 6 S by between 0.05 Å inwards and 0.18 Å outwards. The distances that shorten by 0.4 Å or more, to under 3.6 Å, are 2 S–U from 3.54 to 3.12 Å.", "A learned potential (PET-OMat) gave DFT its first guess, and found no other low minimum by pushing the atoms around this vacancy.", "The supercell may have ended in another state of the 5f electrons than the perfect crystal, which would shift this energy."]}, "run_times": {"this_property": ["The learned potential PET-OMat, relaxations of a supercell with a vacancy (79 atoms, 1 defect position): 2.0 min on 16 vCPUs (Intel Xeon).", "r²SCAN relaxation in a fixed cell, 2 runs (16 k-points, spin-polarised, 5 steps): 2.3 min (80 atoms) and 3.2 min (79 atoms) on 16 vCPUs (AMD EPYC).", "r²SCAN single point, 4 runs (spin-polarised): from 17 s (20 atoms, 64 k-points) to 9.2 min (79 atoms, 96 k-points) on 16 vCPUs (AMD EPYC), summing to 13 min.", "Together these used 5.4 vCPU-hours.", "Its runs, timed or not, include those on the perfect crystal, but not any shared ones behind its element's energy."]}}